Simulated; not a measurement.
{"formula": "La3RuPt2", "space_group": "P4/mmm", "property": "orbital make-up of the electronic states", "method": {"name": "r²SCAN, with Löwdin's projections of the states", "program": "our DFT code", "known_error": "In our tests on 61 crystals, our DFT code and VASP agreed within 0.05 eV on a centre and 1 point on a share nine times in ten, but another choice of orbitals often changes a share by 10 to 60% of itself, and typically moves a centre by 0.1 eV, or by 0.3 for an early metal's d and 0.7 for a metal's p."}, "notes": ["Our DFT code projects the states on free atoms' orbitals, made orthogonal by Löwdin's method, and our own script averages over energy, so counts and shares are approximate.", "A shell's centre is the mean energy of the middle 80% of its filled states, over all its element's atoms, and its marks are the means around their 10% and 90% points. Its count includes its share of the bonds, so a formally empty shell has one too.", "Energies are from the Fermi level, and states are counted down to −12 eV, or −17 for La 5d. A shell may have gaps between its marks, so its centre is a mean and needn't be a level. Weight in a distant band can pull a mark far out, and the centre too.", "Densities of states are of both spins, and are converged to about 5%, except beside narrow peaks and in dips. Those at the Fermi level are averaged over about 0.1 eV, so beside a steep edge they take in its tail.", "The rest of the states lies in shells that aren't named, such as most elements' outer s, or in no orbital, as between the atoms. Most metals' empty p shells aren't projected on, so their neighbours' counts and shares take in part of that weight.", "The d shell of La is wide enough to take in part of the neighbours' states, so its weight in the filled states and at the Fermi level can be too high.", "The f shell of La is empty in the free atom, so its count is mixed in from other states, and its weight in the filled states and at the Fermi level depends much on the projection.", "These states are calculated without spin–orbit coupling, which would split Pt 5d."], "values": {"filled_shells": {"La 5d": {"electrons_per_atom": 2.1, "centre_eV": -2.75, "lower_mark_eV": -4.6, "upper_mark_eV": -0.7}, "La 4f": {"electrons_per_atom": 0.2, "centre_eV": -2.18, "lower_mark_eV": -3.8, "upper_mark_eV": -0.6}, "Ru 4d": {"electrons_per_atom": 7.4, "centre_eV": -1.66, "lower_mark_eV": -2.8, "upper_mark_eV": -1.0}, "Pt 5d": {"electrons_per_atom": 9.0, "centre_eV": -3.32, "lower_mark_eV": -4.1, "upper_mark_eV": -2.1}}, "states_at_the_fermi_level_per_eV_per_atom": 0.45, "mean_states_per_eV_per_atom_in_ranges_from_the_fermi_level": {"−1.5 to 0 eV": 0.67, "−0.3 to 0 eV": 0.4, "0 to 0.3 eV": 0.49, "0 to 1.5 eV": 0.92}, "shares_at_the_fermi_level_percent": {"La 5d": 46, "Ru 4d": 17, "Pt 5d": 10, "La 4f": 6, "the rest": 21}, "states_at_the_fermi_level_per_eV_per_atom_of_its_element": {"La 5d": 0.42, "La 4f": 0.051, "Ru 4d": 0.47, "Pt 5d": 0.14}}, "structure": {"cell": {"a": 3.594, "c": 11.019}, "sites": [["La", "1a", 0, 0, 0], ["La", "2g", 0, 0, 0.3394], ["Ru", "1d", 0.5, 0.5, 0.5], ["Pt", "2h", 0.5, 0.5, 0.1657]], "relaxed_in": "r²SCAN", "starting_structure": "a calculated one from the Alexandria database"}, "ground_state": {"method": "r²SCAN", "program": "our DFT code", "energy_above_hull_meV_per_atom": 111, "magnetic_order": "none"}, "notes_on_the_results": {"notes": ["Within 1.5 eV of the Fermi level the density of states, per eV and atom and averaged over about 0.1 eV, is highest (1.72) at the lower end of that range. Within 1.5 eV of the Fermi level it is lowest (0.21) at −0.60 eV."]}, "run_times": {"this_property": ["Our DFT code, r²SCAN single point with density of states (6 atoms, 400 k-points, 1,944-point k-mesh for the density of states): 51 s on 4 vCPUs (AMD EPYC)."]}}